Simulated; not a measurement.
{"material": "amorphous Ti₅₇Te₄₃ oxide", "family": "optical oxide films and glasses", "design": {"base": "Ti", "second": "Te", "second_percent": 43, "third": null, "third_percent": 0, "fourth": null, "fourth_percent": 0}, "nominal_atomic_percent": {"O": 66.67, "Te": 14.33, "Ti": 19.0}, "method": "One cell of this glass, which learned potentials quenched from the melt and DFT then relaxed. One cell's values scatter about the glass's. Springs kept the hot anions from pairing. So fast a quench leaves more disorder than a real glass has, and the composition may really crystallise or unmix. VASP then calculated the cells in r²SCAN+rVV10 at one k-point, without spin. A cell counts as relaxed if no force is over 0.15 eV/Å. A learned potential proposes how the ions follow a strain or a field, and directions in which it slides are pinned. That can leave one cell's modulus a fifth too high. The moduli are Voigt's averages, an upper bound. Neighbours are counted within 1.32 times the cation's usual distance to its three nearest anions, and their means are over the cations. The mean bond length averages each kind of bond's median. The formation energy is from the elements' crystals and molecules, whose runs had their own cutoff and k-meshes, with no correction. The electrons' responses are plain r²SCAN's. The spectrum is of independent electrons on a finer mesh, with the empty bands raised by HSE06's shift. Tauc's line is fitted where α is 30,000 to 200,000 per cm, and no gap is given where it ends well below the cells' lowest transitions. The index is at 633 nm, from ε∞ in a finite field, with that spectrum's dispersion.", "check_against_measurements": {"summary": "Against measurements on dense films and bulk glasses of oxides and oxynitrides, this method's mean error, and its root-mean-square error in a change, were: density 1% low and 5% (45 cases); Young's modulus 18% low and 21% (29 cases); index 1% high and 3% (34 cases); dielectric constant κ 3% low and 37% (76 cases); Tauc gap 13% low and 23% (31 cases, and 1 with no value). Over amorphous materials of all sorts, they were 1% high and 2% for 50 bond lengths, and 1% high and 13% for 53 coordination numbers. No formation energy or thermal conductivity was compared.", "properties": {"density": {"bar": "met", "least_change_taken_as_resolved": "12%"}, "Young's modulus": {"bar": "missed, with an error in a change of 21% (23% among films), against a bar of 11% and 64% for predicting no change", "least_change_taken_as_resolved": "26%"}, "refractive index": {"bar": "missed, with an error in a change of 4.1% among films, against a bar of 3.5% and 19% for predicting no change", "least_change_taken_as_resolved": "7%"}, "dielectric constant κ": {"bar": "missed, with an error in a change of 37% (45% among films), against a bar of 15% and 90% for predicting no change", "least_change_taken_as_resolved": "57%"}, "Tauc gap": {"bar": "missed, with an error in a change of 23%, against a bar of 9% and 39% for predicting no change", "least_change_taken_as_resolved": "26%"}, "mean bond length": {"bar": "missed, with an error in a change of 2.7% among films, against a bar of 2% and 22% for predicting no change", "least_change_taken_as_resolved": "4%"}, "mean coordination number": {"bar": "missed, with an error in a change of 13% (15% among films), against a bar of 10% and 69% for predicting no change", "least_change_taken_as_resolved": "17%"}}}, "atoms_in_the_cell": {"O": 68, "Te": 15, "Ti": 19}, "density_g_per_cm3": 4.536, "youngs_modulus_gpa": 63.163, "mean_coordination": 4.853, "mean_bond_length_angstrom": 1.939, "formation_energy_ev_per_atom": -2.296, "bulk_modulus_gpa": 42.504, "shear_modulus_gpa": 25.218, "failures": [], "structure_from_the_learned_potential": {"cubic_cell_side_angstrom": 11.185, "positions_angstrom": {"O": [[9.25, 4.345, 1.907], [2.933, 8.868, 10.52], [5.485, 1.014, 7.355], [0.27, 4.833, 0.416], [1.458, 11.063, 3.468], [5.583, 2.619, 9.496], [7.244, 5.443, 0.209], [8.489, 4.642, 5.562], [5.565, 2.787, 1.016], [8.342, 9.389, 7.469], [10.553, 4.665, 4.075], [7.047, 11.129, 9.033], [9.955, 2.306, 0.589], [3.149, 4.124, 4.828], [8.334, 1.035, 7.011], [7.65, 3.306, 7.653], [5.963, 8.877, 4.469], [6.689, 4.385, 3.419], [10.989, 0.306, 1.429], [0.946, 7.579, 7.801], [9.932, 0.068, 3.883], [3.199, 7.465, 6.333], [8.369, 8.527, 4.592], [8.09, 0.905, 1.661], [10.477, 10.629, 6.746], [1.069, 0.428, 10.373], [1.768, 4.778, 2.622], [8.646, 9.924, 10.894], [10.812, 6.8, 9.949], [5.854, 0.272, 4.707], [1.568, 9.786, 6.058], [9.605, 9.048, 2.183], [8.492, 6.382, 3.442], [5.482, 6.682, 8.424], [8.207, 7.41, 9.18], [1.239, 5.379, 6.064], [10.34, 6.942, 5.472], [4.804, 6.825, 0.218], [2.18, 1.666, 7.998], [3.886, 0.284, 9.599], [0.644, 1.34, 5.401], [0.502, 2.937, 9.784], [8.097, 1.797, 10.067], [1.917, 8.952, 1.966], [3.217, 0.933, 5.356], [3.637, 9.974, 7.602], [3.037, 6.665, 9.155], [3.638, 1.185, 1.364], [10.38, 3.283, 6.627], [7.173, 8.125, 1.123], [0.104, 9.071, 0.257], [7.378, 7.122, 6.543], [3.533, 4.45, 7.766], [4.776, 2.437, 3.717], [5.631, 8.963, 9.348], [0.029, 9.099, 4.033], [5.448, 3.253, 5.99], [5.256, 5.658, 5.815], [8.727, 2.492, 4.161], [4.343, 5.726, 3.288], [10.045, 5.612, 7.765], [3.089, 2.98, 10.359], [10.989, 6.759, 2.475], [1.24, 4.923, 8.649], [9.186, 4.377, 10.046], [0.107, 2.373, 2.916], [5.984, 9.582, 6.88], [5.861, 0.356, 0.19]], "Te": [[6.967, 7.133, 4.669], [9.093, 8.281, 0.522], [9.192, 10.909, 8.117], [2.557, 5.729, 4.058], [5.345, 1.298, 2.209], [5.406, 4.807, 7.513], [1.639, 7.936, 0.379], [6.247, 6.452, 1.402], [0.642, 1.938, 0.361], [2.13, 11.132, 8.828], [10.181, 7.426, 8.234], [7.128, 10.162, 5.374], [3.345, 9.292, 5.828], [1.76, 1.737, 3.929], [8.332, 3.549, 0.297]], "Ti": [[10.959, 4.866, 9.885], [8.773, 2.868, 6.185], [11.127, 5.003, 2.267], [0.267, 9.925, 2.243], [10.005, 7.683, 3.898], [6.937, 1.914, 8.509], [10.633, 5.096, 5.91], [2.207, 3.333, 8.833], [8.505, 4.401, 3.724], [6.92, 7.985, 8.126], [9.652, 1.389, 2.782], [5.347, 10.611, 8.43], [7.641, 0.321, 11.166], [2.141, 6.333, 7.532], [4.348, 7.609, 9.813], [5.078, 4.262, 4.359], [0.186, 10.71, 5.164], [4.846, 1.512, 5.598], [4.504, 1.907, 10.822]]}}, "structure_relaxed_by_dft": {"cubic_cell_side_angstrom": 11.271, "positions_angstrom": {"O": [[9.24, 4.481, 1.913], [2.92, 9.032, 10.521], [5.58, 1.126, 7.531], [0.234, 4.905, 0.428], [1.427, 11.057, 3.492], [5.742, 2.686, 9.713], [7.253, 5.384, 0.073], [8.551, 4.586, 5.627], [5.555, 2.824, 1.176], [8.385, 9.465, 7.776], [10.583, 4.745, 4.078], [7.056, 11.263, 9.204], [10.116, 2.398, 0.742], [3.065, 4.143, 4.824], [8.489, 0.994, 7.194], [7.662, 3.241, 7.614], [6.127, 9.378, 4.409], [6.685, 4.359, 3.528], [11.099, 0.308, 1.459], [0.85, 7.605, 7.851], [10.014, 0.063, 3.951], [3.168, 7.518, 6.467], [8.468, 8.66, 4.438], [8.227, 0.854, 1.676], [10.507, 10.549, 6.764], [1.133, 0.472, 10.471], [1.69, 4.895, 2.639], [8.601, 9.937, 10.956], [10.786, 6.796, 9.965], [6.497, 0.757, 4.952], [1.628, 9.784, 6.075], [9.676, 9.149, 2.117], [8.455, 6.399, 3.621], [5.4, 6.829, 8.314], [8.137, 7.209, 9.029], [1.207, 5.42, 6.124], [10.344, 6.971, 5.57], [4.904, 6.928, 0.036], [2.285, 1.766, 8.099], [3.965, 0.362, 9.691], [0.779, 1.171, 5.505], [0.546, 2.957, 9.932], [8.245, 1.768, 10.218], [1.87, 9.0, 1.877], [3.64, 0.394, 5.54], [3.702, 9.939, 7.754], [2.981, 6.776, 9.232], [3.622, 1.217, 1.425], [10.483, 3.224, 6.566], [7.286, 8.015, 1.208], [0.067, 9.158, 0.153], [7.295, 7.376, 6.358], [3.543, 4.59, 7.845], [4.745, 2.387, 3.847], [5.733, 9.041, 9.35], [11.266, 9.117, 4.027], [5.236, 3.322, 6.107], [5.275, 5.695, 5.766], [8.846, 2.524, 4.134], [4.291, 5.683, 3.271], [10.136, 5.541, 7.784], [3.174, 3.053, 10.455], [10.944, 6.853, 2.446], [1.249, 4.958, 8.768], [9.286, 4.314, 10.156], [0.179, 2.334, 3.057], [6.092, 9.878, 6.901], [5.904, 0.439, 0.275]], "Te": [[6.953, 7.456, 4.502], [9.161, 8.343, 0.5], [9.378, 10.944, 8.227], [2.534, 5.769, 4.078], [5.294, 1.293, 2.297], [5.405, 4.899, 7.484], [1.629, 8.064, 0.239], [6.248, 6.389, 1.249], [0.69, 1.974, 0.375], [2.219, 0.047, 8.931], [10.198, 7.361, 8.228], [7.336, 10.401, 5.473], [3.438, 9.398, 5.938], [1.712, 1.637, 3.946], [8.425, 3.549, 0.341]], "Ti": [[11.043, 4.879, 9.983], [8.852, 2.815, 6.171], [11.132, 5.106, 2.273], [0.251, 9.964, 2.216], [10.046, 7.68, 3.974], [7.048, 1.933, 8.648], [10.702, 5.074, 5.944], [2.289, 3.436, 8.936], [8.493, 4.435, 3.78], [6.943, 8.049, 8.095], [9.731, 1.336, 2.805], [5.428, 10.732, 8.515], [7.68, 0.305, 0.009], [2.124, 6.412, 7.565], [4.35, 7.724, 9.74], [5.023, 4.277, 4.391], [0.219, 10.639, 5.216], [5.001, 1.491, 5.739], [4.606, 1.991, 10.952]]}}, "run_times": ["melt and quench on the learned potential PET-MAD-S 1.6 (with VASP's single points, to correct its pressure), 6 runs (99 to 102 atoms): 7,554 to 10,358 s each on 4 vCPUs (AMD EPYC).", "r²SCAN+rVV10 relaxation in VASP, 6 runs (99 to 102 atoms): 676 to 5,525 s each on 16 vCPUs (AMD EPYC, Intel Xeon).", "r²SCAN response to a field in VASP, 4 runs (99 to 102 atoms): 1,307 to 2,439 s each on 16 vCPUs (AMD EPYC).", "r²SCAN+rVV10 force constants in VASP, 4 runs (99 to 102 atoms): 545 to 670 s each on 16 vCPUs (AMD EPYC, Intel Xeon).", "r²SCAN+rVV10 elastic constants in VASP, 6 runs (99 to 102 atoms): 973 to 2,402 s each on 16 vCPUs (AMD EPYC, Intel Xeon).", "HSE06 levels in VASP, 4 runs (99 to 102 atoms): 204 to 359 s each on 16 vCPUs (AMD EPYC, Intel Xeon).", "r²SCAN optical spectrum in VASP, 4 runs (99 to 102 atoms): 492 to 921 s each on 16 vCPUs (AMD EPYC)."]}